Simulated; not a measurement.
{"formula": "Mn3Al2Ge", "space_group": "Cmmm", "property": "electric field gradients and quadrupole couplings", "method": {"name": "r²SCAN", "program": "dft", "known_error": "In our tests on 74 crystals, none a known magnet or with a U, 83 quadrupole couplings lay typically 10% from the measured ones, but small ones can be far off, and in four salts with nearly degenerate d orbitals Fe's Mössbauer splittings were mostly 1.6 to 3 times too large."}, "notes": ["The gradients are for atoms at rest. Vzz is the tensor's principal value of largest size. A coupling is the size of eQVzz/h, for the isotope's tabulated quadrupole moment Q (Stone, IAEA, INDC(NDS)-0833, 2021). A site's number counts its element's sites in the structure's order.", "The gradients are those of the magnetic state, whose order, uneven filling of the orbitals or slight distortion can give a site a gradient or an asymmetry that the structure's symmetry forbids. Where it makes a site's atoms differ, the largest is given. An NQR line leaves out the hyperfine field of that order, which would split it.", "The remaining notes are on the crystal's structure and ground state.", "r²SCAN can give a metal moments that are too large, or that the real one lacks, and can choose the wrong order.", "r²SCAN's large moments on Mn made several metals' volumes over 5% too large in our tests."], "caution": "Some of these results are doubtful; see the notes after them.", "structure": {"cell": {"a": 3.901, "b": 11.731, "c": 3.64}, "sites": [["Mn", "2a", 0, 0, 0], ["Mn", "4i", 0, 0.3339, 0], ["Al", "4j", 0, 0.1689, 0.5], ["Ge", "2c", 0.5, 0, 0.5]], "relaxed_in": "r²SCAN", "starting_structure": "a calculated one from the Alexandria database"}, "values": {"sites": {"Mn1": {"Vzz_1e21_V_per_m2": 5.61, "asymmetry": 0.87, "isotope": "55Mn", "quadrupole_coupling_size_MHz": 44.7, "highest_NQR_line_MHz": 12.1}, "Mn2": {"Vzz_1e21_V_per_m2": 4.92, "asymmetry": 0.53, "isotope": "55Mn", "quadrupole_coupling_size_MHz": 39.2, "highest_NQR_line_MHz": 11.2}, "Al": {"Vzz_1e21_V_per_m2": -1.32, "asymmetry": 0.07, "Vzz_axis": "along c", "isotope": "27Al", "quadrupole_coupling_size_MHz": 4.67, "highest_NQR_line_MHz": 1.4}, "Ge": {"Vzz_1e21_V_per_m2": -2.97, "asymmetry": 0.31, "isotope": "73Ge", "quadrupole_coupling_size_MHz": 14.1, "highest_NQR_line_MHz": 2.33}}}, "ground_state": {"method": "r²SCAN", "program": "dft", "energy_above_hull_meV_per_atom": 20, "magnetic_order": "antiferromagnetic"}, "notes_on_the_results": {"notes": ["By Löwdin's projections, Al's p orbital along the axis of Vzz holds 0.97 electrons, and the two across it 0.80 each on average. These counts move charge from anions to cations, so they compare only between sites with like neighbours, and to about 0.03 electron. In our tests an imbalance of under 0.2 electron followed the gradient poorly.", "At Mn1, Mn2 and Ge, a coarser mesh of k-points may change the gradient by up to a quarter, or by 0.04 × 10²¹ V/m² where it is small.", "Where the asymmetry is near 1, Vzz's sign and axis say little.", "The remaining notes are on the crystal's structure and ground state.", "The crystal's relaxation moved far from the starting structure."]}, "run_times": {"this_property": ["r²SCAN single point with electric field gradients, 2 runs (12 atoms, spin-polarised): 16 s (540 k-points) and 37 s (1,152 k-points) on 16 vCPUs (AMD EPYC).", "r²SCAN single point (12 atoms, 540 k-points, spin-polarised): 17 s on 16 vCPUs (AMD EPYC).", "Together these used 19 vCPU-minutes."]}}